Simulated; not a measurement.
{"material": "amorphous SiO₂/largely crystalline HfO₂ with an oxide layer of 50% V and 50% Y", "family": "dipole layers between amorphous silica and largely crystalline hafnia", "design": {"dopant": "V", "codopant": "Y", "share": 50}, "added_cations_1e14_per_cm2": {"V": 3.63, "Y": 3.63}, "method": "Learned potentials made this structure. NEP89 quenched the two films, and PET-MAD relaxed them, and then, with every mass set to 25 u, melted the middle of the stack at 5000 K, held it at 3200 K for 4.5 ps, cooled it to 1400 K in 9 ps and then to 100 K, and relaxed it. r²SCAN at 500 eV (PAW, Γ point, dipole correction) then relaxed it for up to 12 steps, towards 0.12 eV/Å. Atoms tagged 0 stayed where the potentials put them, and those tagged 2 moved as one body. The undoped stacks' and crystalline oxides' values were calculated beforehand in the DFT code, with the same PAW files. A threshold shift is the vacuum step of a blank, which is the same stack with a layer of HfO₂, less this stack's.", "check_against_measurements": "This method missed its check: for six elements, differences between mean shifts were 0.32 V off, where 0.25 was allowed and predicting no change gives 0.44. That supports a large change's direction, and not its size. The other quantities are unchecked. No measured shift was compared for V. Measured with Y alone, in other stacks: −0.14 V for 0.1 nm of its oxide, and −0.22 V for 0.7 nm (Zheng et al., IEEE Transactions on Electron Devices, 2022).", "limits": "There is no silicon channel, gate metal or fixed charge, and the layer was put at the interface by hand. The potentials have no explicit long-range electrostatics. PET-MAD's energies favour large dipoles more than r²SCAN's do, so it probably exaggerates differences between layers. The slab's free faces can set its gap. The melt's height is fixed by an assumed volume for each oxide, which the added thickness mostly repeats.", "note": "This is one small glass. Its step scatters from glass to glass by 0.6 to 1.2 V, depending on the layer, so only the mean of many is a prediction. A state's shares are as the DFT code divides it among the atoms, and another division would give other shares.", "zero_of_the_shifts": "The blank only adds HfO₂ to HfO₂, which should shift nothing, yet its vacuum step lies 0.26 ± 0.05 V from that of the stack with no layer, for an unknown cause. So the zero of these shifts is unsure by about that much, and those from the blank were mostly more negative than the measured ones. This layer's mean shift is negative from the blank and positive from the stack with no layer, so the calculation doesn't show which way it moves a threshold.", "threshold_shift_of_all_cells_V": {"mean": -0.261, "standard_error": 0.068, "cells": 127, "mean_from_the_stack_with_no_layer": 0.007}, "r2SCAN": {"vacuum_step_hafnia_less_silica_eV": -1.549, "slab_gap_eV": 2.825, "highest_filled_state_shares": {"O": 0.95, "Si": 0.0, "Hf": 0.02, "V": 0.0, "Y": 0.02}, "lowest_empty_state_shares": {"O": 0.27, "Si": 0.0, "Hf": 0.04, "V": 0.69, "Y": 0.01}, "threshold_shift_V": 0.542, "largest_force_left_eV_per_angstrom": 0.091, "dopants": {"V": {"effective_coordination_number": 3.88, "oxygen_bond_angstrom": 1.714, "share_of_its_oxygens_on_Si": 0.06, "share_of_its_oxygens_on_Hf": 0.62}, "Y": {"effective_coordination_number": 4.97, "oxygen_bond_angstrom": 2.228, "share_of_its_oxygens_on_Si": 0.16, "share_of_its_oxygens_on_Hf": 0.63}}, "Si_O_Si_bridges": 46, "oxygens_on_one_Si": 4, "O_O_bonds": 0}, "structure_from_the_learned_potentials": {"cell_angstrom": [10.5, 10.5, 30.0], "elements": "O Si O Si O O O O O O Si O Si O O O O Si O Si O O O Si O O Si O O O O Si Si Si O O Si O Si O O O O O O O Si Si Si O Si O Si Si O Si O O O O Si O Si Si O O O O O O Si O O Hf O O Hf Hf Hf Hf O Hf O O Hf O Hf Hf Hf Hf O Hf O O O Hf O O Hf Hf O O O O O O O O O O O Hf Hf O O O O O Hf O Hf Hf O Hf Hf O O O Hf O O O O O O O Hf O O O O O O O O O O O V O O O Y O Y Y O V V V O O Y O O O O O", "tags": "011100111010010010100100011001100000111000110001110100000111101111111011211212222112122221111221122112222122121211212221211211122221121111121211111111111111111111111111", "positions_angstrom": [[3.092, 1.121, 7.794], [0.164, 8.777, 11.571], [5.346, 5.755, 9.972], [5.732, 9.074, 11.039], [2.183, 6.984, 6.002], [3.866, 6.94, 8.043], [1.774, 2.218, 9.753], [10.162, 8.303, 10.075], [2.741, 0.88, 11.996], [9.058, 6.115, 8.712], [2.758, 10.072, 11.095], [5.565, 9.463, 7.635], [1.804, 0.98, 8.759], [0.166, 5.905, 10.727], [3.583, 2.873, 5.98], [0.832, 9.074, 6.641], [8.639, 1.434, 10.422], [8.568, 6.41, 7.201], [1.985, 10.174, 9.659], [7.041, 9.083, 8.197], [3.903, 4.361, 8.277], [10.148, 7.647, 12.633], [1.005, 6.893, 8.314], [4.42, 4.039, 6.762], [9.868, 6.897, 6.312], [5.194, 7.706, 11.716], [6.831, 0.271, 13.419], [9.535, 0.22, 5.633], [8.294, 2.97, 8.262], [10.204, 3.53, 10.022], [4.323, 9.782, 10.707], [8.001, 0.454, 6.166], [0.483, 0.132, 6.368], [3.167, 1.306, 6.189], [6.786, 10.088, 5.428], [8.024, 4.979, 6.579], [2.673, 5.22, 11.793], [6.925, 5.923, 12.08], [7.864, 4.665, 12.471], [7.524, 7.674, 7.443], [7.779, 2.079, 5.987], [0.487, 0.898, 7.814], [6.765, 8.874, 9.78], [9.399, 5.097, 12.838], [7.997, 10.326, 7.695], [5.934, 3.531, 6.969], [3.774, 6.914, 6.399], [8.683, 2.981, 9.875], [0.9, 2.87, 10.922], [1.785, 8.9, 11.747], [7.532, 3.424, 6.911], [4.228, 5.285, 12.334], [3.947, 5.738, 9.15], [5.308, 9.598, 6.038], [4.627, 8.132, 5.687], [0.841, 7.464, 6.79], [4.285, 0.281, 5.621], [6.662, 9.834, 12.115], [6.996, 9.947, 14.838], [9.846, 10.095, 11.932], [9.263, 1.072, 11.888], [4.343, 5.45, 5.935], [10.345, 6.81, 9.447], [5.433, 6.139, 11.55], [7.844, 3.758, 11.089], [1.6, 5.922, 12.788], [2.082, 3.689, 11.736], [2.783, 5.81, 10.278], [8.133, 1.212, 13.072], [1.712, 0.873, 5.556], [0.045, 6.121, 12.331], [5.336, 0.891, 13.719], [3.802, 3.111, 22.565], [4.878, 10.05, 15.331], [10.4, 4.641, 20.751], [9.002, 8.357, 24.52], [1.588, 8.249, 19.194], [10.299, 3.106, 24.148], [2.388, 8.359, 23.047], [5.051, 3.107, 24.15], [6.522, 10.107, 22.758], [3.608, 7.179, 16.382], [2.058, 8.824, 17.04], [9.051, 6.606, 22.562], [9.113, 10.032, 20.392], [9.002, 1.359, 24.52], [10.299, 6.606, 24.148], [10.3, 10.106, 24.149], [7.636, 1.356, 23.044], [1.366, 4.541, 19.274], [5.024, 8.63, 20.107], [4.11, 3.298, 20.409], [0.572, 6.376, 18.989], [9.051, 10.105, 22.563], [3.753, 8.359, 24.523], [6.652, 4.878, 19.241], [0.083, 9.877, 15.386], [3.752, 4.863, 24.524], [2.386, 4.86, 23.048], [4.146, 6.772, 20.358], [7.616, 8.703, 20.906], [0.943, 4.857, 24.57], [3.752, 1.36, 24.523], [9.002, 4.858, 24.521], [1.274, 6.608, 22.759], [9.746, 10.449, 18.511], [9.053, 3.107, 22.562], [6.196, 8.356, 24.568], [8.028, 1.642, 16.713], [6.524, 3.106, 22.759], [10.27, 1.308, 20.682], [5.05, 10.106, 24.149], [0.976, 1.226, 18.984], [10.237, 8.329, 20.298], [6.195, 1.356, 24.571], [6.643, 10.237, 18.832], [1.273, 3.107, 22.761], [1.274, 10.109, 22.76], [7.637, 4.856, 23.044], [7.673, 1.114, 20.966], [2.386, 1.358, 23.048], [9.423, 6.358, 20.268], [2.809, 0.274, 14.883], [7.636, 8.357, 23.045], [5.873, 10.29, 20.712], [2.72, 4.988, 20.743], [2.307, 2.632, 19.753], [3.802, 10.108, 22.564], [5.05, 6.606, 24.148], [6.523, 6.606, 22.758], [3.802, 6.61, 22.564], [7.869, 4.856, 20.955], [7.69, 3.076, 19.05], [0.944, 8.357, 24.572], [4.792, 3.354, 14.942], [1.309, 1.078, 16.979], [9.114, 3.009, 20.466], [5.044, 3.637, 18.69], [2.131, 6.16, 15.573], [0.944, 1.356, 24.572], [6.729, 4.131, 16.726], [6.195, 4.856, 24.57], [5.25, 5.043, 20.759], [10.351, 3.117, 18.726], [3.177, 6.941, 18.549], [8.476, 5.666, 18.651], [7.761, 8.307, 17.63], [1.99, 3.437, 14.68], [6.272, 8.422, 18.345], [2.528, 7.955, 20.91], [10.299, 4.595, 15.817], [3.88, 8.393, 14.923], [8.869, 3.617, 17.105], [4.715, 0.791, 16.755], [3.316, 2.051, 13.641], [8.687, 10.165, 16.559], [4.925, 1.455, 20.326], [1.597, 10.209, 16.024], [1.486, 4.57, 15.809], [5.932, 4.481, 15.229], [5.203, 8.636, 17.05], [7.161, 4.191, 13.872], [6.09, 1.833, 17.919], [5.101, 5.936, 15.612], [5.874, 6.733, 18.845], [1.948, 10.167, 19.508], [2.035, 4.201, 17.398], [0.067, 2.055, 12.076]]}, "structure_after_r2SCAN": {"cell_angstrom": [10.5, 10.5, 30.0], "elements": "O Si O Si O O O O O O Si O Si O O O O Si O Si O O O Si O O Si O O O O Si Si Si O O Si O Si O O O O O O O Si Si Si O Si O Si Si O Si O O O O Si O Si Si O O O O O O Si O O Hf O O Hf Hf Hf Hf O Hf O O Hf O Hf Hf Hf Hf O Hf O O O Hf O O Hf Hf O O O O O O O O O O O Hf Hf O O O O O Hf O Hf Hf O Hf Hf O O O Hf O O O O O O O Hf O O O O O O O O O O O V O O O Y O Y Y O V V V O O Y O O O O O", "tags": "011100111010010010100100011001100000111000110001110100000111101111111011211212222112122221111221122112222122121211212221211211122221121111121211111111111111111111111111", "positions_angstrom": [[3.092, 1.121, 7.794], [0.264, 8.753, 11.536], [5.354, 5.74, 9.974], [5.818, 9.021, 11.028], [2.183, 6.984, 6.002], [3.866, 6.94, 8.043], [1.814, 2.205, 9.751], [10.19, 8.3, 10.065], [2.844, 0.812, 11.981], [9.058, 6.115, 8.712], [2.842, 10.018, 11.055], [5.565, 9.463, 7.635], [1.804, 0.98, 8.759], [0.172, 5.899, 10.72], [3.583, 2.873, 5.98], [0.832, 9.074, 6.641], [8.754, 1.41, 10.379], [8.568, 6.41, 7.201], [2.032, 10.166, 9.644], [7.041, 9.083, 8.197], [3.903, 4.361, 8.277], [10.199, 7.658, 12.612], [1.005, 6.893, 8.314], [4.42, 4.039, 6.762], [9.868, 6.897, 6.312], [5.289, 7.675, 11.738], [7.102, 0.106, 13.374], [9.535, 0.22, 5.633], [8.294, 2.97, 8.262], [10.257, 3.541, 9.94], [4.416, 9.739, 10.686], [8.001, 0.454, 6.166], [0.483, 0.132, 6.368], [3.167, 1.306, 6.189], [6.786, 10.088, 5.428], [8.024, 4.979, 6.579], [2.701, 5.24, 11.791], [6.929, 5.811, 12.12], [7.932, 4.588, 12.422], [7.524, 7.674, 7.443], [7.779, 2.079, 5.987], [0.487, 0.898, 7.814], [6.808, 8.808, 9.756], [9.427, 5.1, 12.829], [7.997, 10.326, 7.695], [5.934, 3.531, 6.969], [3.774, 6.914, 6.399], [8.75, 2.957, 9.834], [0.946, 2.922, 10.876], [1.89, 8.821, 11.69], [7.532, 3.424, 6.911], [4.248, 5.279, 12.337], [3.947, 5.738, 9.15], [5.308, 9.598, 6.038], [4.627, 8.132, 5.687], [0.841, 7.464, 6.79], [4.285, 0.281, 5.621], [6.845, 9.748, 12.038], [7.344, 9.693, 14.719], [10.052, 10.124, 11.895], [9.408, 1.071, 11.835], [4.343, 5.45, 5.935], [10.346, 6.804, 9.441], [5.461, 6.1, 11.559], [7.91, 3.726, 11.032], [1.619, 5.916, 12.791], [2.113, 3.744, 11.639], [2.804, 5.873, 10.286], [8.308, 1.144, 13.04], [1.712, 0.873, 5.556], [0.073, 6.12, 12.323], [5.627, 0.69, 13.744], [4.39, 2.747, 22.39], [5.252, 9.721, 15.266], [10.941, 4.27, 20.573], [9.591, 7.993, 24.345], [2.115, 7.897, 19.071], [10.888, 2.742, 23.973], [2.976, 7.994, 22.872], [5.64, 2.742, 23.974], [7.111, 9.742, 22.582], [4.009, 6.87, 16.268], [2.481, 8.481, 16.923], [9.64, 6.242, 22.387], [9.681, 9.681, 20.224], [9.59, 0.995, 24.344], [10.887, 6.242, 23.972], [10.889, 9.741, 23.974], [8.225, 0.992, 22.869], [1.884, 4.192, 19.113], [5.584, 8.26, 19.954], [4.651, 2.943, 20.237], [1.105, 6.026, 18.839], [9.64, 9.741, 22.387], [4.342, 7.995, 24.348], [7.178, 4.52, 19.058], [0.48, 9.549, 15.261], [4.341, 4.499, 24.349], [2.975, 4.496, 22.873], [4.693, 6.399, 20.196], [8.169, 8.364, 20.72], [1.532, 4.493, 24.395], [4.341, 0.996, 24.347], [9.591, 4.494, 24.346], [1.862, 6.244, 22.584], [10.225, 10.129, 18.329], [9.641, 2.743, 22.386], [6.784, 7.992, 24.393], [8.44, 1.3, 16.532], [7.113, 2.742, 22.584], [10.826, 0.957, 20.517], [5.639, 9.742, 23.974], [1.509, 0.894, 18.825], [10.779, 7.973, 20.142], [6.783, 0.992, 24.396], [7.133, 9.878, 18.638], [1.862, 2.743, 22.586], [1.862, 9.744, 22.585], [8.226, 4.492, 22.869], [8.238, 0.755, 20.786], [2.974, 0.994, 22.873], [9.959, 5.994, 20.097], [3.198, -0.094, 14.753], [8.225, 7.993, 22.87], [6.424, 9.931, 20.542], [3.272, 4.636, 20.562], [2.841, 2.288, 19.561], [4.39, 9.744, 22.389], [5.638, 6.242, 23.973], [7.111, 6.242, 22.582], [4.391, 6.245, 22.389], [8.423, 4.493, 20.778], [8.185, 2.698, 18.887], [1.533, 7.993, 24.397], [5.151, 2.971, 15.146], [1.788, 0.744, 16.814], [9.634, 2.639, 20.284], [5.533, 3.298, 18.51], [2.481, 5.937, 15.45], [1.533, 0.992, 24.397], [7.243, 3.912, 16.667], [6.783, 4.491, 24.395], [5.805, 4.662, 20.604], [10.854, 2.756, 18.553], [3.69, 6.598, 18.404], [9.003, 5.318, 18.487], [8.246, 7.927, 17.464], [2.379, 3.276, 14.466], [6.766, 8.05, 18.195], [3.099, 7.606, 20.756], [10.693, 4.338, 15.683], [4.282, 8.067, 14.805], [9.341, 3.241, 16.942], [5.077, 0.37, 16.75], [3.661, 1.778, 13.651], [9.085, 9.806, 16.42], [5.493, 1.114, 20.158], [2.003, 9.845, 15.892], [1.874, 4.345, 15.661], [6.276, 4.148, 15.245], [5.673, 8.266, 16.921], [7.31, 3.925, 13.773], [6.537, 1.477, 17.765], [5.454, 5.604, 15.539], [6.372, 6.361, 18.687], [2.435, 9.821, 19.375], [2.487, 3.884, 17.2], [0.131, 2.126, 12.047]]}, "run_times": ["melt and quench of 2 cells with the learned potential PET-MAD, 64 runs (168 atoms): 2,280 to 5,525 s each on 4 vCPUs (AMD EPYC, Intel Xeon).", "r²SCAN relaxation, 128 runs (168 atoms): 89 to 735 s each on 16 vCPUs (AMD EPYC, Intel Xeon).", "HSE06 single point, 4 runs (168 atoms): 454 to 712 s each on 16 vCPUs (AMD EPYC)."]}